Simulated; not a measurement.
{"formula": "EuGa2Se4", "space_group": "Fddd", "property": "the gap and the moments in a hybrid functional", "method": {"name": "a hybrid functional, starting from the crystal as relaxed in r²SCAN+rVV10", "program": "our DFT code", "settings": {"hybrid": "r2SCANh"}, "run_in": "r²SCANh", "as_run": ["Our DFT code calculated the crystal as relaxed in r²SCAN+rVV10, with no atom moved and in its magnetic order, in r²SCANh, which has 10% exact exchange at every range, with the rest of exchange and correlation from r²SCAN."], "in_general": "Bands and any moments are made self-consistent in the hybrid from the ground state's magnetic order, with atoms held and without spin–orbit coupling. The less a crystal screens, the more exact exchange it needs. In our tests against 125 nonmagnetic solids' measured gaps, HSE06 was mostly nearer where PBE0 gave under 5 eV, which averaged 0.5 too wide. PBE0 was nearer above. Beyond 6.5 eV both fell short. Our DFT code gives the levels and the moments, and our own scripts find the band edges among them.", "caveats": ["With divalent europium a hybrid's gap can depend on the code. In HSE06, on the same structures of 18 such crystals, VASP's gap was 6 to about 75% narrower than that of our DFT code, with a median of 13%. The difference was mostly about 0.2 eV, so it matters most in narrow gaps. Our DFT code is probably nearer to HSE06's own result, since its all-electron and PAW gaps agreed within 3% in three such crystals, though no independent code has confirmed that."]}, "notes": ["Our DFT code calculated the crystal as relaxed in r²SCAN+rVV10, with no atom moved and in its magnetic order, in r²SCANh, which has 10% exact exchange at every range, with the rest of exchange and correlation from r²SCAN."], "structure": {"origin_choice": 2, "cell": {"a": 12.751, "b": 21.216, "c": 21.424}, "sites": [["Eu", "8a", 0.125, 0.125, 0.125], ["Eu", "8b", 0.125, 0.125, 0.625], ["Eu", "16g", 0.125, 0.125, 0.373], ["Ga", "32h", 0.084, 0.3045, 0.2497], ["Ga", "32h", 0.1235, 0.2608, 0.7506], ["Se", "32h", 0.0013, 0.2501, 0.3362], ["Se", "32h", 0.0014, 0.2503, 0.6643], ["Se", "32h", -0.0005, 0.3429, 0.4988], ["Se", "32h", 0.015, 0.0823, 0.7512]], "relaxed_in": "r²SCAN+rVV10", "starting_structure": "a measured one from the Crystallography Open Database"}, "values": {"band_gap_by_r²SCANh_in_eV": 1.36}, "notes_on_the_results": {"notes": ["Band gap (r²SCANh): 1.36 eV, direct, at Γ. Both edges belong to the spin of the negative moments. r²SCAN+rVV10's own gap is 0.28 eV, and direct. With divalent europium this gap depends on the code: VASP's is usually narrower than our DFT code's.", "Moments in r²SCANh: Eu1 6.93 (6.89 before), Eu2 6.93 (6.90 before), Eu3 6.93 (6.89 before) μB, with a net moment of 0.00 μB per formula unit."]}, "run_times": {"this_calculation": ["Our DFT code, r²SCANh single point (56 atoms, 4 k-points, spin-polarised): 94 s on 32 vCPUs (AMD EPYC).", "Our DFT code, r²SCANh single point with band energies, 2 runs (56 atoms, 4 k-points, spin-polarised): 3.3 min (bands at 1 k-point) and 6.5 min (bands at 4 k-points) on 32 vCPUs (Intel Xeon).", "Together these used 6.1 vCPU-hours."]}}